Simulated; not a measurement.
{"formula": "LaAu2", "space_group": "I4_1/amd", "property": "relaxed structure and formation energy", "method": {"name": "r²SCAN", "program": "our DFT code", "known_error": "On alloys and other crystals with few anions or none in our tests, it missed measured formation enthalpies by 0.05 eV per atom and volumes by 1.5% on average. Its competing phases and elements may have used any of our builds. Put on one zero, their energies agreed within 0.13 meV per atom in nine of ten, but about one magnetic run in fifty ended in another state."}, "notes": ["A learned potential took the relaxation's first steps, and DFT finished it. No distortion of lower symmetry was looked for, except any that an order of spins or orbitals brings, so the crystal may be unstable against one.", "The values with spin–orbit coupling rest on a further run, with no atom moved. All the others leave it out. In our tests on six compounds, our DFT code and VASP differed by 0.01 eV per atom on average in the coupling's effect on the formation energy.", "The hull is built from a list of measured and predicted phases of these elements, in the same method. Most of those were relaxed by a learned potential and then loosely by DFT, which in a few left the potential's cell as it was.", "In our tests the cohesive energies of 22 transition metals missed by 0.4 eV per atom on average, and a compound carries its elements' errors in proportion.", "The states at the Fermi level are averaged over about 0.1 eV.", "The formation energy is relative to double hcp La and fcc Au."], "caution": "Some of these results are doubtful; see the notes after them.", "values": {"formation_energy_eV_per_atom": -0.842, "energy_above_hull_meV_per_atom": 43, "cohesive_energy_eV_per_atom": 4.43, "band_gap_eV": 0.0, "states_at_fermi_level_per_eV_per_atom": 0.48, "unenhanced_sommerfeld_coefficient_mJ_per_K2_per_mol_of_atoms": 1.13, "density_g_per_cm3": 11.67, "volume_Å3_per_atom": 25.28, "magnetic_order": "none", "formation_energy_with_spin_orbit_eV_per_atom": -0.86, "band_gap_with_spin_orbit_eV": 0.0, "states_at_fermi_level_with_spin_orbit_per_eV_per_atom": 0.48, "dimensions_of_bonding": 3, "is_polar": false, "nearest_neighbours_Å": {"Au–Au": 2.71, "La–Au": 3.2}, "neighbours": {"La": "12 Au (8 at 3.20 and 4 at 3.76 Å)", "Au": "3 Au (2 at 2.71 and 1 at 2.75 Å) and 6 La (4 at 3.20 and 2 at 3.76 Å)"}, "lowest_mixture_of_other_formulas": [{"formula": "La2Au3", "space_group": "Cmcm", "share_of_atoms": 0.556, "formation_energy_eV_per_atom": -0.885, "structure_is_from": "Alexandria"}, {"formula": "LaAu3", "space_group": "P2_1/m", "share_of_atoms": 0.444, "formation_energy_eV_per_atom": -0.774, "structure_is_from": "our own calculations"}], "energy_above_that_mixture_meV_per_atom": -6}, "structure": {"origin_choice": 2, "cell": {"a": 4.092, "c": 18.116}, "sites": [["La", "4a", 0, 0.75, 0.125], ["Au", "8e", 0, 0.25, 0.2992]], "relaxed_in": "r²SCAN", "before_relaxation": {"source": "a calculated one from the Alexandria database", "space_group": "I4_1/amd", "origin_choice": 2, "cell": {"a": 4.092, "c": 18.421}, "sites": [["La", "4a", 0, 0.75, 0.125], ["Au", "8e", 0, 0.25, 0.2997]]}}, "notes_on_the_results": {"notes": ["The crystal lies 43 meV per atom above another structure of this formula, one built by analogy with a form of LaCu₂, in space group P6/mmm. That structure has a formation energy of −0.885 eV per atom and 24.4 Å³ per atom, and is listed with 3 atoms in its primitive cell. On its own mesh of k-points, that structure's gap is zero in r²SCAN.", "Another structure of this formula, one from the Materials Project in space group Imma, lies 41 meV per atom below the crystal.", "No lower state came from starting with parallel or opposed spins."]}, "run_times": {"relaxation_and_ground_state": ["The learned potential PET-MAD, first guess at the structure, which DFT may not use (6 atoms): 12 s on 4 vCPUs (Intel Xeon).", "Our DFT code, r²SCAN single point, 9 runs: from 10 s (6 atoms, 200 k-points, light settings) to 53 s (12 atoms, 100 k-points, spin-polarised, light settings) on 4 vCPUs (Intel Xeon), summing to 3.0 min.", "Our DFT code, r²SCAN single point, 3 runs (12 atoms, 100 k-points, spin-polarised, light settings): 19 to 23 s each on 16 vCPUs, summing to 62 s.", "Our DFT code, r²SCAN relaxation (6 atoms, 243 k-points, 5 steps): 20 s on 4 vCPUs (Intel Xeon).", "Our DFT code, r²SCAN single point with band energies (6 atoms, 400 k-points, bands at 157 k-points): 34 s on 4 vCPUs (Intel Xeon).", "Our DFT code, r²SCAN single point with density of states (6 atoms, 147 k-points, 1,176-point k-mesh for the density of states): 19 s on 4 vCPUs (Intel Xeon).", "Our DFT code, r²SCAN+SOC single point with density of states (6 atoms, 147 k-points, 1,176-point k-mesh for the density of states): 29 s on 16 vCPUs (Intel Xeon).", "Together these used 42 vCPU-minutes."]}}